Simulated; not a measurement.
{"formula": "Sc2ZnGa2", "space_group": "P4/mbm", "property": "relaxed structure and formation energy", "method": {"name": "r²SCAN", "program": "dft", "known_error": "On alloys and other crystals with few anions or none in our tests, it missed measured formation enthalpies by 0.05 eV per atom and volumes by 1.5% on average. Its competing phases and elements may have used any of our builds. Put on one zero, their energies agreed within 0.13 meV per atom in nine of ten, but about one magnetic run in fifty ended in another state."}, "notes": ["A learned potential took the relaxation's first steps, and DFT finished it. No distortion of lower symmetry was looked for, except any that an order of spins or orbitals brings, so the crystal may be unstable against one.", "The hull is built from a list of measured and predicted phases of these elements, in the same method. Most of those were relaxed by a learned potential and then loosely by DFT, which in a few left the potential's cell as it was.", "In our tests the cohesive energies of 22 transition metals missed by 0.4 eV per atom on average, and a compound carries its elements' errors in proportion.", "The states at the Fermi level are averaged over about 0.1 eV.", "The formation energy is relative to hcp Sc (ferromagnetic in r²SCAN, unlike the real metal; the moments lower that metal by about 40 meV per Sc atom), hcp Zn and α-Ga.", "Our list of phases has no other structure of this formula, so none was compared."], "values": {"formation_energy_eV_per_atom": -0.6, "energy_above_hull_meV_per_atom": 44, "cohesive_energy_eV_per_atom": 3.64, "band_gap_eV": 0.0, "states_at_fermi_level_per_eV_per_atom": 0.43, "unenhanced_sommerfeld_coefficient_mJ_per_K2_per_mol_of_atoms": 1.01, "density_g_per_cm3": 5.35, "volume_Å3_per_atom": 18.31, "magnetic_order": "none", "dimensions_of_bonding": 3, "is_polar": false, "nearest_neighbours_Å": {"Ga–Ga": 2.53, "Zn–Ga": 2.56, "Sc–Ga": 2.79}, "neighbours": {"Sc": "6 Ga (2 at 2.79 and 4 at 2.92 Å), 5 Sc (1 at 3.14 and 4 at 3.46 Å) and 4 Zn at 3.23 Å", "Zn": "4 Ga at 2.56 Å and 8 Sc at 3.23 Å [cuboctahedron]", "Ga": "1 Ga at 2.53 Å, 2 Zn at 2.56 Å and 6 Sc (2 at 2.79 and 4 at 2.92 Å)"}, "lowest_mixture_of_other_formulas": [{"formula": "ScZnGa", "space_group": "P6_3mc", "share_of_atoms": 0.6, "formation_energy_eV_per_atom": -0.617, "structure_is_from": "our own calculations"}, {"formula": "ScGa", "space_group": "Cmcm", "share_of_atoms": 0.4, "formation_energy_eV_per_atom": -0.683, "structure_is_from": "the Materials Project"}], "energy_above_that_mixture_meV_per_atom": 44}, "structure": {"cell": {"a": 6.583, "c": 4.224}, "sites": [["Sc", "4g", 0.1686, 0.6686, 0], ["Zn", "2b", 0, 0, 0.5], ["Ga", "4h", 0.3643, 0.8643, 0.5]], "relaxed_in": "r²SCAN", "before_relaxation": {"source": "a calculated one from the Open Quantum Materials Database", "space_group": "P4/mbm", "cell": {"a": 6.622, "c": 4.242}, "sites": [["Sc", "4g", 0.1684, 0.6684, 0], ["Zn", "2b", 0, 0, 0.5], ["Ga", "4h", 0.3638, 0.8638, 0.5]]}}, "notes_on_the_results": {"notes": ["The relaxed crystal is itself among the listed phases, one built by analogy with a form of Sc₂MgGa₂.", "No lower state came from starting with parallel spins."]}, "run_times": {"relaxation_and_ground_state": ["The learned potential PET-MAD, first guess at the structure, which DFT may not use (10 atoms): 10 s on 4 vCPUs (Intel Xeon).", "r²SCAN single point, 5 runs (10 atoms): from 8 s (180 k-points, light settings) to 13 s (180 k-points, spin-polarised, light settings) on 4 vCPUs (AMD EPYC), summing to 54 s.", "r²SCAN relaxation (10 atoms, 192 k-points, 5 steps): 19 s on 4 vCPUs (AMD EPYC).", "r²SCAN relaxation (10 atoms, 504 k-points, 5 steps): 11 s on 16 vCPUs (AMD EPYC).", "r²SCAN single point with band energies (10 atoms, 250 k-points, bands at 138 k-points): 9 s on 16 vCPUs (AMD EPYC).", "Together these used 11 vCPU-minutes."]}}